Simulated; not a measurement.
{"formula": "Fe4Ni3Pt", "space_group": "Pmma", "property": "electric field gradients and quadrupole couplings", "method": {"name": "r²SCAN", "program": "our DFT code", "known_error": "These runs use our DFT code's usual PAW data, as the ground state did."}, "notes": ["The gradients are for atoms at rest. Vzz is the tensor's principal value of largest size. A coupling is the size of eQVzz/h, for the isotope's tabulated quadrupole moment Q (Stone, IAEA, INDC(NDS)-0833, 2021). A site's number counts its element's sites in the structure's order.", "Spin–orbit coupling is left out, which can move the gradients at and beside Pt. In our tests it moved some heavy elements' by next to nothing, and Bi's in Bi₂Se₃ by over half.", "We haven't compared a gradient at Pt with measurement, so the known error doesn't cover it.", "The gradients are those of the magnetic state, whose order, uneven filling of the orbitals or slight distortion can give a site a gradient or an asymmetry that the structure's symmetry forbids. Where it makes a site's atoms differ, the largest is given. An NQR line leaves out the hyperfine field of that order, which would split it.", "The remaining notes are on the crystal's structure and ground state.", "r²SCAN puts the magnetic metals Cr, Fe and Co too low in energy beside many of their compounds, so one that has been made can seem unstable, most of all where that element is among its competing phases.", "r²SCAN can give a metal moments that are too large, or that the real one lacks, and can choose the wrong order."], "caution": "Some of these results are doubtful; see the notes after them.", "structure": {"cell": {"a": 8.378, "b": 5.139, "c": 4.429}, "sites": [["Fe", "4g", 0, 0.2402, 0], ["Fe", "4k", 0.25, 0.2406, 0.3361], ["Ni", "2c", 0, 0, 0.5], ["Ni", "2e", 0.25, 0, 0.835], ["Ni", "2f", 0.25, 0.5, 0.8499], ["Pt", "2d", 0, 0.5, 0.5]], "relaxed_in": "r²SCAN", "starting_structure": "a calculated one from the Alexandria database"}, "values": {"sites": {"Fe1": {"Vzz_1e21_V_per_m2": 3.99, "asymmetry": 0.26}, "Fe2": {"Vzz_1e21_V_per_m2": 1.81, "asymmetry": 0.63}, "Ni1": {"Vzz_1e21_V_per_m2": 0.68, "asymmetry": 0.42, "isotope": "61Ni", "quadrupole_coupling_size_MHz": 2.65, "highest_NQR_line_MHz": 1.36}, "Ni2": {"Vzz_1e21_V_per_m2": 0.75, "asymmetry": 0.49, "isotope": "61Ni", "quadrupole_coupling_size_MHz": 2.95, "highest_NQR_line_MHz": 1.53}, "Ni3": {"Vzz_1e21_V_per_m2": 0.76, "asymmetry": 0.97, "isotope": "61Ni", "quadrupole_coupling_size_MHz": 2.97, "highest_NQR_line_MHz": 1.7}, "Pt": {"Vzz_1e21_V_per_m2": 3.3, "asymmetry": 0.46, "Vzz_axis": "at 90° to its shortest bond (to Ni)"}}}, "ground_state": {"method": "r²SCAN", "program": "our DFT code", "energy_above_hull_meV_per_atom": 40, "magnetic_order": "ferromagnetic"}, "notes_on_the_results": {"notes": ["At Pt, a coarser mesh of k-points changes the gradient by 6%.", "By Löwdin's projections in our DFT code, Pt's d orbitals hold 9.07 electrons, and dxy + dx²−y² − (dxz + dyz)/2 − dz² is −0.01, with z along the axis of Vzz. These counts move charge from anions to cations, so they compare only between sites with like neighbours, and to about 0.03 electron. A positive imbalance makes Vzz more positive, but uneven p orbitals, which aren't counted, often outweigh it.", "The gradient at Pt is what is left of large parts that cancel.", "The gradient at Ni1, Ni2 and Ni3 is less sure than the known error says. In our repeats of gradients over 0.3 × 10²¹ V/m² that passed our other checks, our DFT code's and VASP's sizes differed by over a quarter at 17 of 48 sites of Ni, against 4% of the sites of most other elements.", "At Fe1, Fe2, Ni1, Ni2 and Ni3, a coarser mesh of k-points may change the gradient by up to a quarter, or by 0.04 × 10²¹ V/m² where it is small.", "Where the asymmetry is near 1, Vzz's sign and axis say little."]}, "run_times": {"this_property": ["Our DFT code, r²SCAN single point with electric field gradients (16 atoms, 990 k-points, spin-polarised): 2.5 min on 16 vCPUs (Intel Xeon).", "Our DFT code, r²SCAN single point with electric field gradients on a coarser k-mesh as a check (16 atoms, 448 k-points, spin-polarised): 48 s on 16 vCPUs (Intel Xeon).", "Our DFT code, r²SCAN single point (16 atoms, 448 k-points, spin-polarised): 1.9 min on 16 vCPUs (Intel Xeon).", "Together these used 83 vCPU-minutes."]}}